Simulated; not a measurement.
{"formula": "CuZn2AlS4", "space_group": "I-42m", "property": "point defect", "of": {"defect": "Al on Zn's site"}, "method": {"name": "r²SCAN supercell at one k-point, searched from several starting structures in PBEsol, corrected for its size, and set against HSE06's band edges", "program": "VASP 6.6.1, with our DFT code for the band edges and the permittivity, and pydefect 0.10.1 for the correction", "known_error": "This sort of defect wasn't checked systematically, but donors' levels deeper than 0.1 eV were 0.4 eV from measured ones on average, and anion vacancies' 0.6 eV; formation energies were 0.5 eV off for Schottky and Frenkel pairs, nearly all in halides, and a like calculation of neutral oxygen vacancies was 0.8 eV off."}, "notes": ["Charges from +1 to −1 were calculated, in a supercell of 48 atoms whose images lie 10.0 Å apart. There, at one mean-value k-point, away from Γ, VASP relaxed nine defect structures with PBEsol, and then, with r²SCAN, the best at each charge that the defect held. A relaxation stops, often at its first step in the second functional, once it is predicted to gain under 4 meV more in the first or 8 meV in the second, and that gain is counted. One that runs out of steps may have up to 50 meV left. The size correction (after Kumagai and Oba) uses a static permittivity of 8.3.", "The remaining notes are on the crystal's structure and ground state.", "r²SCAN puts Cu's and Ag's filled d levels too high, so such a compound's gap is typically 0.6 to 1.1 eV too narrow, and can close."], "caution": "Some of these results are doubtful; see the notes after them.", "values": {"host_band_gap_eV": 3.08, "stable_charges": [1, -1], "transition_levels": [{"charges": "+1/-1", "above_valence_band_eV": 2.91, "below_conduction_band_eV": 0.17}], "formation_energy_with_fermi_level_at_valence_band_top_eV": {"+1": -1.12, "-1": 4.71}, "formation_energy_with_fermi_level_in_mid_gap_eV": 0.42, "growth_for_these_energies": {"favours_the_defect": "most", "chemical_potentials_from_elements_at_0_K_eV": {"Al": -1.27, "Zn": -0.66}, "in_equilibrium_with": ["elemental Cu", "solid ZnAl₂S₄ from the Materials Project"]}, "opposite_growth": {"chemical_potentials_from_elements_at_0_K_eV": {"Al": -2.75, "Zn": -1.45}, "in_equilibrium_with": ["solid ZnS from the Materials Project", "solid Cu₃AlS₄ from our own calculations"], "adds_to_formation_energy_eV": 0.69}}, "structure": {"cell": {"a": 5.343, "c": 10.63}, "sites": [["Cu", "2a", 0, 0, 0], ["Zn", "4d", 0, 0.5, 0.25], ["Al", "2b", 0, 0, 0.5], ["S", "8i", 0.2463, 0.2463, 0.3786]], "relaxed_in": "r²SCAN", "starting_structure": "a calculated one, made by putting other elements into a structure from the Materials Project or the Crystallography Open Database and relaxing it with the learned potential PET-OMat"}, "ground_state": {"method": "r²SCAN", "program": "our DFT code", "energy_above_hull_meV_per_atom": 1, "magnetic_order": "none"}, "notes_on_the_results": {"notes": ["Aligned by the mean electrostatic potential, HSE06's valence-band top lies 0.75 eV below r²SCAN's, and its conduction-band bottom 0.12 eV above r²SCAN's, whose gap is 2.21 eV with the supercell's settings. Unless it is said below, a deep level stays put while those edges move, so its depth changes by that edge's shift.", "The level (+1/−1) takes more than one electron at once (negative U), and there the charge 0 lies 0.12 eV higher by a hydrogen-like estimate.", "At a charge of +1, it has 4 S at 2.27 Å, where Zn had 4 S at 2.33 Å. At a charge of −1, it has 4 S at 2.30 to 2.56 Å and 1 Zn at 2.48 Å, where Zn had 4 S at 2.33 Å, and lies 0.5 Å off the site, and one Zn atom has moved 1.1 Å towards the defect's site.", "With the Fermi level less than 1.12 eV above the valence-band top its energy is below zero, so it would form until it had pushed the Fermi level back.", "Only the nearest neighbours are listed, so longer bonds may be left out. HSE06 often makes so wide a gap too narrow, by a few tenths of an eV or, in the widest, by over 2 eV, so levels may lie further from one edge or both than is given, and one just inside the true gap may be missed. The edges' error also passes into the formation energies of charged states, and of those with a shallow or localised carrier."]}, "run_times": {"this_property": ["Our DFT code, r²SCAN single point (8 atoms, 75 k-points): 4 s on 4 vCPUs (AMD EPYC).", "Our DFT code, HSE06 single point (8 atoms, 75 k-points): 24 s on 16 vCPUs (AMD EPYC).", "Our DFT code, r²SCAN single point with band energies (8 atoms, 147 k-points, bands at 4 k-points): 7 s on 4 vCPUs (AMD EPYC).", "Our DFT code, r²SCAN DFPT Γ-point phonons, permittivity and Born charges with their ground state (8 atoms, 5×5×5 k-mesh, further k-points of its own for the field's response): 45 s on 4 vCPUs (AMD EPYC 9R45).", "pydefect, finite-size charge corrections, 11 runs: 2 to 3 s each on 4 vCPUs (AMD EPYC), summing to 30 s.", "Its runs, timed or not, include those on the perfect crystal, and any on an element, but not those behind its hull of competing phases."]}}